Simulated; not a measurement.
{"material": "amorphous Si₀.₉Hf₀.₁O₂ on SiGe", "family": "amorphous insulators on silicon, germanium and other cubic channels", "design": {"channel": "SiGe", "host": "Si", "guest": "Hf", "share": 0.1, "nitrogen": 0}, "what": "one cell of amorphous Si₀.₉Hf₀.₁O₂", "formula": "Hf4O76Si34", "method": "Quenched from the melt with the learned potential PET-MAD, which also gave the vibrations, and relaxed with its cell in r²SCAN (our DFT code). The gap with vibrations is from one snapshot, so its difference from the gap at rest is noisy. A gap is at Γ. It passes over one filled level for every 20 anions, and up to as many empty ones that are spread over fewer than ten atoms. The optical permittivity is from r²SCAN in VASP.", "check_against_measurements": {"summary": "This method failed its check, against internal photoemission from one group on 12 channels and photoemission from seven groups on silicon. Between channels, a change in the insulator's conduction edge over the channel's valence edge was 0.68 eV off (root mean square), where 0.5 was allowed and predicting no change gives 0.70. A change of insulator was 0.69 eV off for electrons, against 0.64, and 0.87 for holes, against 0.92. Without silica, both were about twice as far off as predicting no change. Against internal photoemission, the conduction edges of insulators other than silica lay 0.5 eV too low on silicon, on average, and 0.5 eV too high on germanium. Barriers for holes were 0.7 eV too high on average, and Al₂O₃'s and HfO₂'s on silicon 0.9 to 2.3 eV too high. Nine of the alloy channels weren't compared, SiGe among them. The channel's gap, which the barrier for electrons subtracts, is unchecked, as are the density, the permittivity and the bonds.", "properties": {}}, "caveats": ["By our own rule, a cell is partly crystallised if its cations' strongest Bragg peak is over half a perfect crystal's. Glassy ones have 0.15 to 0.4 of it, and some lie between.", "The hybrid's gaps of these glasses can miss those of real films by about 2 eV either way. Silica's is 9.9 eV against a measured 8.9 (Afanas'ev and Stesmans, 2000)."], "quench_ps": 13.8, "partly_crystallised": false, "density_g_cm3": 2.808, "optical_permittivity_zz": 2.258, "gap_ev": {"r2scan": 5.839, "hse06": 6.954, "dielectric_dependent_pbe0": 9.696, "dielectric_dependent_pbe0_with_vibrations": 9.362}, "cations": {"Hf": {"anions_around": 4.75, "median_bond_angstrom": 1.959}, "Si": {"anions_around": 4.0, "median_bond_angstrom": 1.623}}, "largest_force_left_ev_angstrom": 0.022, "structure_from_learned_potential": {"lattice_angstrom": [[11.974, 0.0, 0.0], [0.0, 11.974, 0.0], [0.0, 0.0, 11.974]], "sites_fractional": [["O", 0.7672, 0.8287, 0.2223], ["Hf", 0.0031, 0.0476, 0.0357], ["O", 0.386, 0.9831, 0.0887], ["O", 0.1368, 0.1952, 0.6027], ["Si", 0.5218, 0.0848, 0.8663], ["O", 0.579, 0.8724, 0.1299], ["O", 0.568, 0.6662, 0.5787], ["O", 0.5954, 0.685, 0.2349], ["Si", 0.2722, 0.7335, 0.2107], ["O", 0.9623, 0.3839, 0.2018], ["O", 0.9874, 0.8734, 0.2558], ["Si", 0.4027, 0.3872, 0.2171], ["O", 0.3059, 0.3309, 0.5512], ["Si", 0.2683, 0.8608, 0.6092], ["O", 0.0457, 0.9993, 0.6582], ["O", 0.3847, 0.7967, 0.5816], ["Si", 0.9697, 0.7951, 0.9042], ["Si", 0.2816, 0.4071, 0.012], ["O", 0.1702, 0.1044, 0.7994], ["Si", 0.4888, 0.5275, 0.9531], ["O", 0.9655, 0.1833, 0.7396], ["O", 0.101, 0.4829, 0.3352], ["O", 0.2799, 0.1587, 0.4249], ["O", 0.547, 0.1939, 0.9438], ["O", 0.2242, 0.6378, 0.5319], ["Si", 0.0212, 0.371, 0.3255], ["O", 0.7235, 0.538, 0.8951], ["O", 0.793, 0.2962, 0.8277], ["Si", 0.8882, 0.7258, 0.5263], ["O", 0.3904, 0.087, 0.8329], ["O", 0.5436, 0.5633, 0.0683], ["Si", 0.8637, 0.8465, 0.312], ["O", 0.1104, 0.5439, 0.7743], ["O", 0.7729, 0.7203, 0.5963], ["O", 0.3749, 0.3229, 0.3296], ["O", 0.1034, 0.2614, 0.3293], ["O", 0.4917, 0.2388, 0.4888], ["Si", 0.6939, 0.6105, 0.5802], ["Si", 0.1756, 0.1427, 0.3392], ["O", 0.7724, 0.4687, 0.2714], ["O", 0.1979, 0.3458, 0.7512], ["Si", 0.2105, 0.7908, 0.8323], ["Si", 0.9421, 0.9136, 0.6685], ["O", 0.1709, 0.6448, 0.1873], ["Hf", 0.6737, 0.0175, 0.6288], ["Si", 0.078, 0.1223, 0.6996], ["O", 0.1855, 0.7954, 0.6983], ["O", 0.3015, 0.731, 0.3429], ["O", 0.9443, 0.1764, 0.9521], ["O", 0.715, 0.7088, 0.0471], ["O", 0.5987, 0.0792, 0.7586], ["Si", 0.4809, 0.2964, 0.9944], ["O", 0.9917, 0.3712, 0.843], ["O", 0.5084, 0.6132, 0.8533], ["Si", 0.4892, 0.9096, 0.0375], ["Si", 0.9203, 0.2562, 0.8452], ["O", 0.539, 0.4022, 0.9183], ["O", 0.9527, 0.6017, 0.2297], ["O", 0.9591, 0.8339, 0.562], ["Si", 0.3656, 0.2619, 0.4502], ["Si", 0.4461, 0.7339, 0.8526], ["O", 0.2597, 0.9132, 0.8658], ["Si", 0.5152, 0.7863, 0.6167], ["Si", 0.9787, 0.0049, 0.3009], ["O", 0.0884, 0.6996, 0.3771], ["O", 0.3143, 0.7053, 0.8405], ["O", 0.2861, 0.4032, 0.1473], ["O", 0.2007, 0.856, 0.4927], ["O", 0.9119, 0.3845, 0.4122], ["O", 0.2953, 0.983, 0.6616], ["O", 0.3485, 0.2964, 0.9664], ["O", 0.0798, 0.0528, 0.3766], ["Si", 0.6663, 0.772, 0.1562], ["Si", 0.4937, 0.613, 0.1839], ["O", 0.7422, 0.547, 0.4689], ["O", 0.9481, 0.9019, 0.985], ["O", 0.958, 0.6153, 0.5557], ["O", 0.8949, 0.6866, 0.9316], ["O", 0.6886, 0.3417, 0.4429], ["Si", 0.0778, 0.6057, 0.2795], ["O", 0.5543, 0.9835, 0.9469], ["Si", 0.618, 0.2683, 0.5351], ["Hf", 0.681, 0.4099, 0.7894], ["O", 0.3565, 0.5117, 0.9706], ["Si", 0.7903, 0.614, 0.9819], ["O", 0.857, 0.7438, 0.3965], ["Si", 0.8792, 0.4924, 0.1904], ["O", 0.4549, 0.798, 0.9698], ["O", 0.1641, 0.0231, 0.0437], ["O", 0.4559, 0.5057, 0.2561], ["O", 0.1036, 0.4112, 0.5672], ["Si", 0.1153, 0.4219, 0.8311], ["O", 0.2382, 0.0851, 0.2308], ["O", 0.9458, 0.8363, 0.7784], ["Si", 0.2796, 0.0245, 0.7913], ["O", 0.2363, 0.8592, 0.1754], ["O", 0.8252, 0.978, 0.6667], ["O", 0.839, 0.5202, 0.0676], ["O", 0.4893, 0.3246, 0.1276], ["Si", 0.2571, 0.9882, 0.1354], ["O", 0.6791, 0.1478, 0.5363], ["O", 0.8611, 0.9749, 0.3676], ["Hf", 0.1005, 0.5666, 0.6109], ["O", 0.161, 0.4185, 0.9588], ["O", 0.9651, 0.0818, 0.1905], ["Si", 0.7802, 0.4333, 0.4034], ["O", 0.5072, 0.8009, 0.7535], ["O", 0.7092, 0.5236, 0.679], ["O", 0.3863, 0.6904, 0.1536], ["Si", 0.1883, 0.3195, 0.617], ["O", 0.5862, 0.8908, 0.5715], ["O", 0.103, 0.7612, 0.9064], ["Si", 0.2059, 0.7319, 0.4374], ["O", 0.6128, 0.3238, 0.6582]]}, "structure_after_r2scan": {"lattice_angstrom": [[11.783, 0.188, 0.242], [0.188, 11.827, -0.238], [0.242, -0.238, 12.254]], "sites_fractional": [["O", 0.7562, 0.8375, 0.2348], ["Hf", 0.9951, 0.0545, 0.0345], ["O", 0.3827, 0.9745, 0.0716], ["O", 0.1443, 0.1873, 0.6121], ["Si", 0.521, 0.0771, 0.8694], ["O", 0.5776, 0.8737, 0.1223], ["O", 0.5719, 0.6584, 0.5755], ["O", 0.5901, 0.6909, 0.2361], ["Si", 0.2674, 0.7401, 0.2108], ["O", 0.9737, 0.3844, 0.1953], ["O", 0.9821, 0.8723, 0.2509], ["Si", 0.3915, 0.3938, 0.2185], ["O", 0.3053, 0.328, 0.5527], ["Si", 0.2676, 0.8559, 0.6126], ["O", 0.0479, 0.9943, 0.6708], ["O", 0.387, 0.7894, 0.581], ["Si", 0.968, 0.7945, 0.9026], ["Si", 0.2765, 0.4159, 0.0175], ["O", 0.1665, 0.1036, 0.8087], ["Si", 0.4936, 0.5226, 0.9599], ["O", 0.966, 0.1894, 0.7454], ["O", 0.1029, 0.4876, 0.331], ["O", 0.2848, 0.1591, 0.4151], ["O", 0.5419, 0.1793, 0.958], ["O", 0.219, 0.6335, 0.5213], ["Si", 0.0281, 0.3735, 0.3162], ["O", 0.7285, 0.5381, 0.8986], ["O", 0.7876, 0.3037, 0.8277], ["Si", 0.8905, 0.729, 0.5228], ["O", 0.3885, 0.0827, 0.8387], ["O", 0.5511, 0.5647, 0.0685], ["Si", 0.8585, 0.8532, 0.3154], ["O", 0.1029, 0.5492, 0.7731], ["O", 0.7743, 0.7227, 0.5966], ["O", 0.3677, 0.3339, 0.3311], ["O", 0.112, 0.2632, 0.3211], ["O", 0.4957, 0.2457, 0.477], ["Si", 0.7023, 0.6083, 0.5809], ["Si", 0.1827, 0.1426, 0.3305], ["O", 0.7749, 0.4639, 0.2693], ["O", 0.1967, 0.3477, 0.7538], ["Si", 0.2132, 0.7837, 0.8304], ["Si", 0.9428, 0.9101, 0.676], ["O", 0.1695, 0.6483, 0.1878], ["Hf", 0.6738, 0.0186, 0.6305], ["Si", 0.0804, 0.1202, 0.7079], ["O", 0.1879, 0.7868, 0.7004], ["O", 0.2959, 0.7385, 0.3393], ["O", 0.9354, 0.1848, 0.9552], ["O", 0.7243, 0.7082, 0.0579], ["O", 0.5982, 0.0854, 0.7609], ["Si", 0.4777, 0.2927, 0.9998], ["O", 0.9891, 0.3785, 0.8552], ["O", 0.5131, 0.5913, 0.8501], ["Si", 0.4927, 0.8982, 0.0261], ["Si", 0.9165, 0.2644, 0.8515], ["O", 0.5424, 0.3925, 0.9253], ["O", 0.9494, 0.6037, 0.2318], ["O", 0.9626, 0.8335, 0.5653], ["Si", 0.3663, 0.2656, 0.4441], ["Si", 0.4508, 0.7172, 0.8476], ["O", 0.2628, 0.9065, 0.8644], ["Si", 0.517, 0.781, 0.6173], ["Si", 0.9774, 0.0075, 0.2958], ["O", 0.0826, 0.7078, 0.3767], ["O", 0.3173, 0.6928, 0.8367], ["O", 0.2746, 0.4088, 0.1504], ["O", 0.1983, 0.8557, 0.5022], ["O", 0.9171, 0.3806, 0.4029], ["O", 0.295, 0.9784, 0.6682], ["O", 0.3451, 0.3003, 0.9698], ["O", 0.0849, 0.0524, 0.3619], ["Si", 0.6648, 0.7762, 0.1619], ["Si", 0.4919, 0.6179, 0.1822], ["O", 0.7492, 0.544, 0.468], ["O", 0.9422, 0.9082, 0.9801], ["O", 0.9615, 0.614, 0.5447], ["O", 0.8994, 0.6836, 0.9319], ["O", 0.6953, 0.3365, 0.4391], ["Si", 0.0751, 0.6106, 0.2795], ["O", 0.5572, 0.966, 0.9319], ["Si", 0.6191, 0.2708, 0.5308], ["Hf", 0.6782, 0.419, 0.7852], ["O", 0.3595, 0.5176, 0.9865], ["Si", 0.7973, 0.6102, 0.9852], ["O", 0.8536, 0.7544, 0.4004], ["Si", 0.8827, 0.4914, 0.1877], ["O", 0.4639, 0.7798, 0.9644], ["O", 0.1581, 0.0246, 0.0429], ["O", 0.4457, 0.5144, 0.2511], ["O", 0.0999, 0.4074, 0.5752], ["Si", 0.1122, 0.4309, 0.8346], ["O", 0.2482, 0.0906, 0.2193], ["O", 0.9454, 0.8282, 0.7783], ["Si", 0.279, 0.0204, 0.797], ["O", 0.2288, 0.8652, 0.1754], ["O", 0.8237, 0.9786, 0.677], ["O", 0.8469, 0.5163, 0.067], ["O", 0.482, 0.325, 0.1298], ["Si", 0.2547, 0.9881, 0.1263], ["O", 0.6771, 0.1452, 0.5374], ["O", 0.8604, 0.9846, 0.3706], ["Hf", 0.0988, 0.5676, 0.6118], ["O", 0.1611, 0.4369, 0.9575], ["O", 0.9579, 0.0829, 0.19], ["Si", 0.7838, 0.4285, 0.3973], ["O", 0.5085, 0.7856, 0.7515], ["O", 0.7239, 0.5275, 0.6793], ["O", 0.3863, 0.6995, 0.1507], ["Si", 0.1875, 0.3159, 0.623], ["O", 0.5858, 0.8892, 0.5805], ["O", 0.1037, 0.7606, 0.9059], ["Si", 0.2006, 0.7332, 0.4368], ["O", 0.6118, 0.3339, 0.6514]]}, "run_times": ["r²SCAN and HSE06 on the channel's crystal in our DFT code (8 atoms): 40 s on 16 vCPUs (AMD EPYC).", "melt, quench and vibrations of the glass with PET-MAD, 6 runs (114 atoms): 2,569 to 2,647 s each on 4 vCPUs (AMD EPYC).", "r²SCAN relaxation of the glass in our DFT code, 6 runs (114 atoms): 123 to 323 s each on 16 vCPUs (AMD EPYC, Intel Xeon).", "levels of the glass in our DFT code, once with HSE06 and twice with dielectric-dependent PBE0, 6 runs (114 atoms): 223 to 369 s each on 16 vCPUs (AMD EPYC, Intel Xeon).", "melt and quench of the insulator on the channel with PET-MAD, 10 runs (236 atoms): 541 to 1,343 s each on 16 vCPUs (AMD EPYC, Intel Xeon).", "r²SCAN relaxation of the stack in our DFT code, 10 runs (236 atoms): 123 to 351 s each on 16 vCPUs (AMD EPYC, Intel Xeon)."]}